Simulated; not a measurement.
{"formula": "GaAlAs2", "space_group": "R3m", "property": "point defect", "of": {"defect": "As vacancy", "site": ["As", "3a", 0, 0, 0.6247]}, "method": {"name": "r²SCAN supercell at one k-point, searched from several starting structures in PBEsol, corrected for its size, and set against HSE06's band edges", "program": "VASP 6.6.1, with our DFT code for the band edges and the permittivity, and pydefect 0.10.1 for the correction", "known_error": "Seven anion vacancies' levels were 0.6 eV from measured ones on average; formation energies were 0.5 eV off for Schottky and Frenkel pairs, nearly all in halides, and a like calculation of neutral oxygen vacancies was 0.8 eV off."}, "notes": ["The remaining notes are on the crystal's structure and ground state.", "The gap in r²SCAN is typically 20 to 30% too narrow, by our tests."], "caution": "Some of these results are doubtful; see the notes after them.", "structure": {"cell": {"a": 4.012, "c": 19.652}, "sites": [["Ga", "3a", 0, 0, 0], ["Al", "3a", 0, 0, 0.4995], ["As", "3a", 0, 0, 0.125], ["As", "3a", 0, 0, 0.6247]], "relaxed_in": "r²SCAN", "starting_structure": "a calculated one from the Materials Project"}, "values": {"host_band_gap_eV": 1.72, "stable_charges": [3, 1, -1, -2, -3], "further_charges_may_be_stable": true, "transition_levels": [{"charges": "+3/+1", "above_valence_band_eV": 0.17, "below_conduction_band_eV": 1.55}, {"charges": "+1/-1", "above_valence_band_eV": 0.78, "below_conduction_band_eV": 0.94}, {"charges": "-1/-2", "above_valence_band_eV": 1.5, "below_conduction_band_eV": 0.21}, {"charges": "-2/-3", "above_valence_band_eV": 1.56, "below_conduction_band_eV": 0.15}], "formation_energy_with_fermi_level_at_valence_band_top_eV": {"+3": 1.9, "+2": 2.17, "+1": 2.23, "0": 3.05, "-1": 3.79, "-2": 5.3, "-3": 6.86}, "formation_energy_with_fermi_level_in_mid_gap_eV": 2.94, "growth_for_these_energies": {"favours_the_defect": "most", "chemical_potentials_from_elements_at_0_K_eV": {"As": -0.91}, "in_equilibrium_with": ["elemental Ga", "solid AlAs from the Materials Project"]}, "opposite_growth": {"chemical_potentials_from_elements_at_0_K_eV": {"As": 0.0}, "in_equilibrium_with": ["elemental As"], "adds_to_formation_energy_eV": 0.91}, "unpaired_electrons": {"+3": 0, "+1": 0, "-1": 0, "-2": 1, "-3": 0}, "capture_of_a_carrier": {"charge_before": 1, "captures": "electron", "zero_phonon_line_eV": 0.9, "relaxation_energy_eV": 0.46, "mean_phonon_energy_meV": 14, "huang_rhys_factor": 33.0, "classical_barrier_to_nonradiative_capture_eV": 0.1, "emission_peak_if_radiative_eV": 0.43, "emission_width_at_300_K_eV": 0.37}}, "ground_state": {"method": "r²SCAN", "program": "our DFT code", "energy_above_hull_meV_per_atom": 3, "magnetic_order": "none"}, "notes_on_the_results": {"notes": ["Charges from +3 to −3 were calculated, in a supercell of 48 atoms whose images lie 10.6 Å apart. There, at one mean-value k-point, away from Γ, VASP relaxed 21 defect structures with PBEsol, and then, with r²SCAN, the best at each charge that the defect held. A relaxation stops, often at its first step in the second functional, once it is predicted to gain under 4 meV more in the first or 8 meV in the second, and that gain is counted. One that runs out of steps may have up to 50 meV left. The size correction (after Kumagai and Oba) uses a static permittivity of 11.7 to 11.8 by axis. Of two sites it is on the one that is lowest at a charge of +3, by 0.39 eV in PBEsol. Its other charges were started only there, and on another site its levels may differ.", "Aligned by the mean electrostatic potential, HSE06's valence-band top lies 0.20 eV below r²SCAN's, and its conduction-band bottom 0.19 eV above r²SCAN's, whose gap is 1.32 eV with the supercell's settings. Unless it is said below, a deep level stays put while those edges move, so its depth changes by that edge's shift.", "The level (+3/+1) takes more than one electron at once (negative U), and there the charge +2 lies 0.10 eV higher. The level (+1/−1) takes more than one electron at once, but there the charge 0 lies 0.04 eV higher, so near that a negative U isn't shown.", "At a charge of +3, its 3 nearest Ga (at first 2.46 Å away) move about 0.5 Å outwards, and its nearest Al (at first 2.46 Å away) moves about 0.55 Å outwards. At a charge of +1, its 3 nearest Ga (at first 2.46 Å away) move by up to 0.5 Å outwards and 0.4 Å inwards, and its nearest Al (at first 2.46 Å away) moves about 0.3 Å outwards. At a charge of −1, its 3 nearest Ga (at first 2.46 Å away) move about 0.45 Å inwards, and its nearest Al (at first 2.46 Å away) moves about 0.4 Å inwards. At a charge of −2, with one unpaired electron, one Al atom nearby moves 1.0 Å towards the site, and then has 3 As at 2.66 to 2.72 Å and 3 Ga at 2.74 to 2.97 Å. At a charge of −3, one Al atom nearby moves 1.2 Å towards the site, and then has 3 Ga at 2.64 Å and 3 As at 2.80 to 2.84 Å.", "These energies put the crystal 3 meV per atom above its competing phases of other formulas, which is within the functional's error, so it is taken as level with them, which narrows the chemical potentials' range or fixes them.", "At a charge of +1 the defect can capture an electron from the conduction-band bottom, which frees 0.90 eV. The atoms then move, by 7.3 amu^½ Å in mass-weighted distance, and give 0.46 eV to phonons, so the emission peaks at 0.43 eV. Of that relaxation, 0.03 eV is the correction for the cell's size, mostly for the ions' polarisation beyond it. The motion and its forces are only those within the cell. By the forces that set off that motion, the phonons' mean energy is 14 meV, and so the Huang–Rhys factor is 33. That makes the band 0.19 eV wide at half its height in the cold, and 0.37 eV at 300 K. The two states' parabolas cross 0.10 eV up, which is the classical barrier to capture without light. Any error in HSE06's gap passes into these energies. This capture is at the level (+1/0), 0.82 eV above the valence-band top and 0.90 eV below the conduction-band bottom. That isn't among the levels above, since the state at a charge of 0 misses being stable by 0.04 eV where it comes nearest. In that state, with one unpaired electron and 51% of the atoms' spin on two Ga, its 3 nearest Ga (at first 2.46 Å away) move by 0.2 to 0.6 Å inwards, and its nearest Al (at first 2.46 Å away) moves by under 0.05 Å on average. Stiff modes rule the phonons' mean energy, so the Huang–Rhys factor is a lower bound. In our tests in GaN, this method's emission peaks were 0.15 to 0.9 eV too low.", "That near the valence-band top, and at so high a charge, (+3/+1) may not lie in the gap at all, given the error of the correction for the cell's size. That near the conduction-band bottom, and at so high a charge, (−1/−2) and (−2/−3) may not lie in the gap at all, given the error of the correction for the cell's size.", "The size correction reaches 1.8 eV, so the energy at a charge of −3 is less sure. The level (+3/+1) lies inside r²SCAN's own valence band, and would leave the gap if it moved with that edge to HSE06's. The level (−2/−3) lies inside r²SCAN's own conduction band, and would leave the gap if it moved with that edge to HSE06's. The charge −2 is stable by only 0.03 eV, which is within this method's error, so it may not be stable at all. Only the nearest neighbours are listed, so longer bonds may be left out."]}, "run_times": {"this_property": ["Our DFT code, r²SCAN single point (4 atoms, 108 k-points): 4 s on 4 vCPUs (AMD EPYC).", "Our DFT code, HSE06 single point with band energies (4 atoms, 196 k-points, bands at 1 k-point): 27 s on 16 vCPUs (AMD EPYC).", "Our DFT code, r²SCAN single point with band energies (4 atoms, 196 k-points, bands at 4 k-points): 8 s on 4 vCPUs (AMD EPYC).", "Our DFT code, r²SCAN DFPT Γ-point phonons, permittivity and Born charges with their ground state (4 atoms, 256 k-points, 864-point k-mesh for the density and further k-points of its own for the field's response): 47 s on 4 vCPUs (AMD EPYC 9R45).", "pydefect, finite-size charge corrections, 25 runs: 2 to 3 s each on 4 vCPUs, summing to 59 s.", "Its runs, timed or not, include those on the perfect crystal, and any on an element, but not those behind its hull of competing phases."]}}